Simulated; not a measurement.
{"formula": "PbWO4", "space_group": "I4_1/a", "property": "the electronic and static permittivities, Born charges and optical vibrations at Γ", "method": {"name": "the dielectric response, starting from the crystal as relaxed in HSEsol", "program": "our DFT code", "run_in": "HSEsol", "by_quantity": ["birefringence: HSEsol, of the electrons alone, at long wavelengths; in size", "refractive index: HSEsol, of the electrons alone, at long wavelengths"], "in_general": "Perturbation theory gives the electronic permittivity and, except in most magnets, the Born charges. Where it can't take the ground state's functional, another stands in. Harmonic vibrations give the ions' part. Against measurements, r²SCAN's electronic permittivity was typically 5% off (HSE06's 2%), at worst 31% high or 66% low, and the top frequency 3%. Across 120 crystals, r²SCAN's static permittivity was typically 4% off below 20, and 21% above. Our DFT code gives the electrons' response and force constants. A repeat uses VASP. Our own scripts take slopes where runs give only forces or Berry phases, impose symmetry and sum rules, find the modes, and apply Gonze and Lee's formulas.", "caveats": ["Our DFT code calculated the response to a field and the vibrations at Γ by perturbation theory in HSEsol, for the relaxed crystal. The force constants come from a coarser k-mesh than usual, and are corrected by the change that r²SCAN shows between the two. The field's k-mesh was a little too coarse. So the response is corrected by two thirds of the change that r²SCAN shows from that mesh to a converged one, since HSE06's electronic permittivity changed by about that share in our tests."]}, "values": {"electronic_permittivity": 4.45, "static_permittivity": 24.4, "refractive_index": 2.11, "birefringence": 0.057, "lowest_optical_vibration_at_Γ_in_cm⁻¹": 55, "highest_vibration_at_Γ_without_the_longitudinal_shift_in_cm⁻¹": 950, "highest_vibration_at_Γ_with_the_longitudinal_shift_in_cm⁻¹": 950}, "structure": {"origin_choice": 2, "cell": {"a": 5.441, "c": 11.881}, "sites": [["Pb", "4a", 0, 0.25, 0.125], ["W", "4b", 0, 0.25, 0.625], ["O", "16f", 0.143, 0.0192, 0.7077]], "relaxed_in": "HSEsol", "starting_structure": "a measured one from the Crystallography Open Database"}, "notes_on_the_results": {"notes": ["Our DFT code calculated the response to a field and the vibrations at Γ by perturbation theory in HSEsol, for the relaxed crystal. The force constants come from a coarser k-mesh than usual, and are corrected by the change that r²SCAN shows between the two. The field's k-mesh was a little too coarse. So the response is corrected by two thirds of the change that r²SCAN shows from that mesh to a converged one, since HSE06's electronic permittivity changed by about that share in our tests. Uncorrected, its mean is 4.39.", "Electronic permittivity ε∞, with the ions held: 4.53 in the plane of a and b and 4.29 along c, with a mean of 4.45. Well below the gap and above the vibrations, the mean gives a refractive index of 2.110, and the birefringence is 0.057, with the lower index for a field along c.", "Born charges in e, as means over directions: Pb +3.85, W +5.05, O −2.23 (principal values −4.09, −1.63 and −0.95).", "Static permittivity, with the ions free and the cell held: 23.1 in the plane of a and b and 27.0 along c, with a mean of 24.4. Of the 19.9 that the ions add to the mean, 9.79 comes from the vibration at 77 cm⁻¹ (kinetic energy 45% Pb, 31% W and 24% O) and 6.41 from that at 62 cm⁻¹ (54% Pb, 35% W and 10% O). The polar vibrations' mean frequency, weighted by what each adds and taken over inverse squares, is 76 cm⁻¹.", "Optical vibrations at Γ, without the longitudinal shift, run from 55 to 950 cm⁻¹, and number 33. The lowest one's kinetic energy is 82% W and 17% O, and the highest one's 100% O. With the field that a long polar wave brings, the polar vibrations reach 913 cm⁻¹ at most, so the highest frequency is still the 950 of one that isn't polar."]}, "run_times": {"this_calculation": ["Our DFT code, HSEsol DFPT Γ-point phonons with their ground state (12 atoms, 32 k-points): 19 min on 16 vCPUs (Intel Xeon).", "Our DFT code, r²SCAN DFPT Γ-point phonons with their ground state, 2 runs (12 atoms): 28 s (32 k-points) and 81 s (75 k-points) on 16 vCPUs.", "Our DFT code, HSEsol single point (12 atoms, 16 k-points): 9 s on 16 vCPUs (Intel Xeon).", "Our DFT code, HSEsol DFPT permittivity and Born charges with their ground state (12 atoms, 16 k-points): 2.1 min on 16 vCPUs (AMD EPYC).", "Our DFT code, r²SCAN DFPT permittivity and Born charges with their ground state (12 atoms, 16 k-points): 50 s on 4 vCPUs (Intel Xeon).", "Our DFT code, r²SCAN DFPT permittivity and Born charges with their ground state (12 atoms, 75 k-points, 144-point k-mesh for the field's response in a reduced basis): 89 s on 16 vCPUs (AMD EPYC).", "Together these used 6.7 vCPU-hours."]}}